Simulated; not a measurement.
{"material": "amorphous SiO₂/largely crystalline HfO₂ with an oxide layer of Li, at 10.9×10¹⁴ cations/cm²", "family": "thinner and thicker dipole layers between amorphous silica and largely crystalline hafnia", "design": {"dopant": "Li", "codopant": null, "share": 50, "cations": 12}, "added_cations_1e14_per_cm2": {"Li": 10.88}, "method": "Learned potentials made this structure. NEP89 quenched the two films, and PET-MAD relaxed them, and then, with every mass set to 25 u, melted the middle of the stack at 5000 K, held it at 3200 K for 4.5 ps, cooled it to 1400 K in 9 ps and then to 100 K, and relaxed it. r²SCAN at 500 eV (PAW, Γ point, dipole correction) then relaxed it for up to 12 steps, towards 0.12 eV/Å. Atoms tagged 0 stayed where the potentials put them, and those tagged 2 moved as one body. The undoped stacks' and crystalline oxides' values were calculated beforehand in the DFT code, with the same PAW files. A threshold shift is the vacuum step of a blank, which is the same stack with a layer of HfO₂, less this stack's. The blank's layer has as many cations as this one. What HSE06 adds to the blank is taken from a blank with eight. No cell was tested for whether bonds still join the silica to the hafnia.", "check_against_measurements": "At this dose the method failed its check. With La, Al and Y, mean shifts from the blank were 0.37 V off, where predicting no shift gives 0.29, though the three came out in the measured order. From the stack with no layer, which wasn't the check's zero, they were 0.20 V off. The measured values were interpolated or scaled from other doses, and the other elements and quantities are unchecked at this one. No measured shift was compared for Li.", "limits": "There is no silicon channel, gate metal or fixed charge, and the layer was put at the interface by hand. The potentials have no explicit long-range electrostatics. PET-MAD's energies favour large dipoles more than r²SCAN's do, so it probably exaggerates differences between layers. The slab's free faces can set its gap. The melt's height is fixed by an assumed volume for each oxide, which the added thickness mostly repeats.", "note": "This is one small glass. Its step scatters from glass to glass by 0.6 to 1.2 V, depending on the layer, so only the mean of many is a prediction. A state's shares are as the DFT code divides it among the atoms, and another division would give other shares.", "zero_of_the_shifts": "The blank only adds HfO₂ to HfO₂, which should shift nothing, yet its vacuum step lies 0.41 ± 0.05 V from that of the stack with no layer, for an unknown cause. So the zero of these shifts is unsure by about that much, and those from the blank were mostly more negative than the measured ones.", "threshold_shift_of_all_cells_V": {"mean": -1.073, "standard_error": 0.085, "cells": 125, "mean_from_the_stack_with_no_layer": -0.671}, "r2SCAN": {"vacuum_step_hafnia_less_silica_eV": -0.85, "slab_gap_eV": 4.155, "highest_filled_state_shares": {"Si": 0.01, "O": 0.93, "Hf": 0.04, "Li": 0.02}, "lowest_empty_state_shares": {"Si": 0.0, "O": 0.42, "Hf": 0.53, "Li": 0.06}, "threshold_shift_V": -1.401, "largest_force_left_eV_per_angstrom": 0.109, "dopants": {"Li": {"effective_coordination_number": 3.01, "oxygen_bond_angstrom": 1.949, "share_of_its_oxygens_on_Si": 0.48, "share_of_its_oxygens_on_Hf": 0.68}}, "Si_O_Si_bridges": 42, "oxygens_on_one_Si": 13, "O_O_bonds": 0}, "structure_from_the_learned_potentials": {"cell_angstrom": [10.5, 10.5, 28.0], "elements": "Si O O O O Si Si O O O Si O Si O O Si Si O Si Si O O O O O O O Si O O Si O O O O O O O Si O Si Si O O Si O Si O O O O Si O O O O Si O O O Si O O Si O O Si O O Si Si Si O Hf Hf O O O O O O O O Hf O Hf O O O O O Hf O Hf O Hf O O O O O Hf Hf O O Hf Hf O O O O O Hf Hf O O O O Hf Hf O O O O Hf Hf O O O O Hf Hf O O Hf Hf O Hf Hf O O O Hf O Li O Li O O O Li Li Li O Li Li Li Li Li Li O Li", "tags": "000001011011011100101010101100101100001101100101011011011110000110100100221222121111112221212121122121112212111222111122122112111222222112212211111111111111111111", "positions_angstrom": [[2.89, 8.423, 5.896], [7.888, 6.806, 6.244], [8.286, 2.009, 7.222], [9.665, 8.575, 5.748], [4.387, 8.602, 5.321], [10.428, 3.093, 11.609], [6.776, 9.222, 8.778], [4.59, 6.391, 10.502], [0.785, 3.775, 12.831], [8.072, 8.752, 7.914], [9.521, 5.895, 16.424], [9.849, 4.192, 10.538], [1.938, 3.24, 6.963], [7.263, 10.403, 9.756], [6.44, 7.346, 12.165], [9.29, 5.605, 10.034], [1.843, 8.073, 8.437], [3.144, 2.26, 6.483], [0.629, 8.041, 11.15], [1.388, 6.0, 6.438], [5.844, 1.796, 10.663], [4.971, 0.527, 5.731], [0.506, 6.452, 16.169], [1.742, 9.541, 5.539], [7.752, 5.784, 10.56], [8.966, 5.626, 8.432], [10.259, 6.776, 10.545], [7.031, 5.843, 12.026], [0.643, 9.047, 7.896], [0.4, 2.81, 6.659], [1.428, 1.987, 9.285], [2.182, 4.626, 6.2], [3.98, 7.883, 12.395], [8.029, 5.335, 13.145], [7.006, 9.18, 5.486], [5.868, 2.868, 6.175], [1.496, 6.551, 7.969], [10.315, 5.756, 6.14], [2.717, 8.112, 13.353], [6.168, 7.992, 9.664], [8.16, 8.385, 6.319], [6.335, 0.269, 11.118], [7.144, 0.38, 12.456], [10.125, 0.452, 6.268], [8.85, 5.644, 6.809], [4.455, 3.833, 9.901], [0.329, 9.528, 6.358], [1.895, 8.212, 10.032], [4.987, 1.571, 8.234], [1.106, 2.309, 10.811], [2.742, 7.239, 14.778], [9.874, 1.693, 7.24], [2.428, 0.834, 9.015], [5.097, 9.668, 11.047], [2.157, 7.042, 5.461], [10.228, 9.331, 11.268], [5.188, 7.902, 11.22], [3.183, 4.558, 12.1], [3.527, 3.842, 17.025], [5.635, 9.435, 7.651], [4.702, 1.822, 6.642], [6.578, 3.609, 8.537], [3.113, 8.473, 7.513], [2.383, 3.652, 13.225], [9.345, 4.32, 15.823], [1.97, 3.516, 8.548], [4.43, 4.892, 11.155], [10.328, 1.296, 8.725], [8.047, 4.34, 6.345], [5.459, 2.69, 9.368], [7.188, 3.207, 7.067], [5.518, 9.542, 6.037], [3.466, 2.371, 20.852], [10.465, 0.901, 22.245], [6.899, 8.626, 18.062], [6.961, 2.37, 20.856], [5.21, 4.858, 22.622], [5.216, 7.299, 22.672], [5.391, 3.999, 19.009], [5.217, 10.108, 22.618], [7.547, 2.681, 14.565], [5.171, 9.088, 18.943], [8.719, 9.027, 18.961], [3.599, 10.406, 18.416], [2.504, 9.646, 13.765], [8.928, 2.839, 17.273], [10.462, 4.898, 20.664], [10.46, 7.622, 20.859], [10.471, 10.15, 20.66], [8.478, 3.45, 19.074], [1.718, 10.105, 22.616], [1.913, 7.992, 16.844], [3.463, 4.899, 20.666], [1.903, 2.429, 17.119], [10.463, 2.373, 20.858], [7.157, 5.141, 18.614], [1.786, 8.838, 18.862], [3.464, 7.62, 20.862], [8.711, 4.858, 22.62], [7.071, 9.357, 16.288], [6.968, 7.618, 20.853], [3.271, 0.652, 14.794], [3.654, 5.476, 15.749], [1.41, 1.458, 15.532], [1.718, 2.046, 22.668], [3.466, 0.9, 22.243], [7.112, 0.654, 15.175], [8.71, 7.302, 22.679], [9.737, 1.053, 17.439], [7.074, 1.56, 17.065], [8.323, 6.58, 15.583], [3.47, 10.144, 20.661], [6.964, 6.152, 22.249], [8.712, 3.488, 21.147], [5.042, 1.309, 18.923], [3.79, 1.382, 16.794], [3.05, 2.226, 13.494], [6.978, 4.039, 16.957], [6.963, 0.903, 22.247], [8.713, 8.738, 21.144], [3.165, 6.514, 17.398], [1.711, 4.854, 22.62], [8.718, 10.111, 22.612], [5.448, 5.21, 15.058], [7.377, 4.697, 14.932], [1.713, 8.736, 21.144], [2.341, 4.544, 14.591], [0.205, 9.117, 16.74], [8.934, 0.151, 14.551], [5.211, 2.051, 22.674], [5.213, 3.49, 21.147], [5.217, 8.736, 21.145], [1.707, 7.297, 22.674], [6.964, 10.148, 20.664], [10.459, 6.15, 22.25], [5.292, 2.638, 17.497], [0.388, 3.486, 17.789], [1.714, 3.488, 21.144], [3.461, 6.15, 22.252], [6.337, 6.774, 17.994], [8.712, 2.051, 22.674], [6.965, 4.896, 20.665], [0.025, 10.064, 18.468], [9.065, 5.832, 17.996], [6.816, 1.046, 19.361], [9.303, 2.156, 12.197], [6.29, 6.151, 9.271], [3.161, 9.508, 16.589], [5.221, 0.589, 14.631], [5.834, 4.71, 11.98], [9.408, 2.04, 14.038], [8.575, 8.56, 15.325], [10.45, 0.173, 15.636], [1.792, 0.976, 18.539], [7.456, 2.316, 12.558], [10.43, 4.931, 18.845], [3.846, 10.391, 9.42], [9.821, 10.186, 9.687], [9.103, 10.491, 12.546], [1.036, 5.994, 14.274], [1.355, 7.552, 12.559], [3.86, 5.436, 18.825]]}, "structure_after_r2SCAN": {"cell_angstrom": [10.5, 10.5, 28.0], "elements": "Si O O O O Si Si O O O Si O Si O O Si Si O Si Si O O O O O O O Si O O Si O O O O O O O Si O Si Si O O Si O Si O O O O Si O O O O Si O O O Si O O Si O O Si O O Si Si Si O Hf Hf O O O O O O O O Hf O Hf O O O O O Hf O Hf O Hf O O O O O Hf Hf O O Hf Hf O O O O O Hf Hf O O O O Hf Hf O O O O Hf Hf O O O O Hf Hf O O Hf Hf O Hf Hf O O O Hf O Li O Li O O O Li Li Li O Li Li Li Li Li Li O Li", "tags": "000001011011011100101010101100101100001101100101011011011110000110100100221222121111112221212121122121112212111222111122122112111222222112212211111111111111111111", "positions_angstrom": [[2.89, 8.423, 5.896], [7.888, 6.806, 6.244], [8.286, 2.009, 7.222], [9.665, 8.575, 5.748], [4.387, 8.602, 5.321], [10.453, 3.203, 11.579], [6.776, 9.222, 8.778], [4.576, 6.453, 10.405], [0.792, 3.849, 12.831], [8.072, 8.752, 7.914], [9.605, 6.273, 16.25], [9.904, 4.324, 10.53], [1.938, 3.24, 6.963], [7.304, 10.412, 9.735], [6.404, 7.417, 12.115], [9.273, 5.702, 10.028], [1.843, 8.073, 8.437], [3.144, 2.26, 6.483], [0.593, 8.171, 11.124], [1.388, 6.0, 6.438], [5.874, 1.842, 10.638], [4.971, 0.527, 5.731], [0.593, 6.828, 16.017], [1.742, 9.541, 5.539], [7.704, 5.843, 10.473], [8.966, 5.626, 8.432], [10.179, 6.919, 10.554], [6.995, 5.924, 11.94], [0.643, 9.047, 7.896], [0.4, 2.81, 6.659], [1.42, 1.996, 9.287], [2.182, 4.626, 6.2], [3.937, 7.982, 12.255], [8.056, 5.454, 13.006], [7.006, 9.18, 5.486], [5.868, 2.868, 6.175], [1.496, 6.551, 7.969], [10.315, 5.756, 6.14], [2.74, 8.366, 13.242], [6.165, 8.011, 9.646], [8.16, 8.385, 6.319], [6.385, 0.328, 11.091], [7.203, 0.483, 12.414], [10.125, 0.452, 6.268], [8.85, 5.644, 6.809], [4.433, 3.856, 9.864], [0.329, 9.528, 6.358], [1.877, 8.24, 10.027], [4.987, 1.571, 8.234], [1.102, 2.371, 10.801], [2.822, 7.56, 14.688], [9.874, 1.693, 7.24], [2.426, 0.846, 9.029], [5.14, 9.738, 10.994], [2.157, 7.042, 5.461], [10.228, 9.485, 11.216], [5.178, 7.966, 11.144], [3.105, 4.741, 11.973], [3.603, 4.223, 16.936], [5.635, 9.435, 7.651], [4.702, 1.822, 6.642], [6.578, 3.609, 8.537], [3.113, 8.473, 7.513], [2.399, 3.87, 13.18], [9.441, 4.68, 15.697], [1.97, 3.516, 8.548], [4.399, 4.97, 11.07], [10.328, 1.296, 8.725], [8.047, 4.34, 6.345], [5.447, 2.713, 9.351], [7.188, 3.207, 7.067], [5.518, 9.542, 6.037], [3.593, 2.864, 20.72], [10.593, 1.393, 22.113], [7.025, 9.027, 18.005], [7.089, 2.863, 20.725], [5.338, 5.35, 22.49], [5.344, 7.792, 22.541], [5.498, 4.429, 18.875], [5.345, 10.6, 22.486], [7.636, 2.972, 14.52], [5.282, 9.539, 18.816], [8.859, 9.456, 18.854], [3.7, 10.827, 18.287], [2.633, 9.925, 13.582], [9.052, 3.242, 17.173], [10.59, 5.391, 20.533], [10.587, 8.114, 20.728], [10.598, 10.642, 20.529], [8.622, 3.914, 18.952], [1.846, 10.597, 22.484], [2.017, 8.364, 16.73], [3.59, 5.392, 20.534], [1.988, 2.81, 16.957], [10.591, 2.866, 20.727], [7.25, 5.549, 18.483], [1.919, 9.264, 18.734], [3.591, 8.112, 20.73], [8.839, 5.351, 22.489], [7.198, 9.684, 16.223], [7.095, 8.11, 20.722], [3.381, 0.908, 14.704], [3.712, 5.816, 15.632], [1.505, 1.765, 15.414], [1.845, 2.539, 22.536], [3.594, 1.393, 22.111], [7.206, 0.966, 15.142], [8.837, 7.795, 22.548], [9.835, 1.447, 17.306], [7.148, 1.906, 17.025], [8.412, 6.915, 15.363], [3.597, 10.637, 20.53], [7.091, 6.644, 22.117], [8.839, 3.981, 21.015], [5.102, 1.757, 18.829], [3.897, 1.767, 16.656], [3.177, 2.502, 13.432], [7.092, 4.394, 16.852], [7.09, 1.395, 22.116], [8.841, 9.23, 21.013], [3.248, 6.88, 17.275], [1.839, 5.347, 22.489], [8.845, 10.604, 22.481], [5.511, 5.521, 14.966], [7.446, 5.008, 14.846], [1.84, 9.228, 21.013], [2.386, 4.836, 14.496], [0.304, 9.48, 16.63], [9.01, 0.445, 14.49], [5.339, 2.544, 22.543], [5.34, 3.983, 21.015], [5.344, 9.229, 21.014], [1.835, 7.789, 22.542], [7.092, 10.64, 20.532], [10.586, 6.643, 22.118], [5.379, 3.03, 17.384], [0.512, 3.908, 17.657], [1.842, 3.981, 21.013], [3.588, 6.642, 22.12], [6.449, 7.19, 17.882], [8.839, 2.543, 22.542], [7.092, 5.388, 20.534], [0.144, 10.471, 18.333], [9.139, 6.268, 17.818], [6.912, 1.497, 19.2], [9.294, 2.287, 12.133], [6.238, 6.18, 9.202], [3.258, 9.886, 16.436], [5.328, 0.862, 14.541], [5.796, 4.791, 11.917], [9.486, 2.324, 13.972], [8.69, 8.929, 15.212], [10.543, 0.509, 15.527], [1.891, 1.38, 18.388], [7.463, 2.458, 12.503], [10.53, 5.4, 18.687], [3.834, 10.461, 9.549], [9.643, 10.266, 9.678], [9.168, 10.725, 12.507], [1.115, 6.332, 14.187], [1.33, 7.768, 12.559], [3.939, 5.761, 18.657]]}, "run_times": ["melt and quench of 2 cells with the learned potential PET-MAD, 64 runs (162 atoms): 2,382 to 5,534 s each on 4 vCPUs (AMD EPYC, Intel Xeon).", "r²SCAN relaxation, 125 runs (162 atoms): 84 to 815 s each on 16 vCPUs (AMD EPYC, Intel Xeon).", "HSE06 single point, 4 runs (162 atoms): 413 to 590 s each on 16 vCPUs (AMD EPYC)."]}